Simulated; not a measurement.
{"formula": "Nb3Si2", "space_group": "P4/mbm", "property": "electric field gradients and quadrupole couplings", "method": {"name": "r²SCAN", "program": "dft", "known_error": "In our tests on 74 crystals, 83 quadrupole couplings of various elements lay typically 10% from the measured ones, and within 25% four times in five, though small ones can be far off."}, "notes": ["The gradients are for atoms at rest. Vzz is the tensor's principal value of largest size. A coupling is the size of eQVzz/h, for the isotope's tabulated quadrupole moment Q (Stone, IAEA, INDC(NDS)-0833, 2021). A site's number counts its element's sites in the structure's order."], "caution": "Some of these results are doubtful; see the notes after them.", "structure": {"cell": {"a": 6.732, "c": 3.503}, "sites": [["Nb", "2a", 0, 0, 0], ["Nb", "4h", 0.1718, 0.6718, 0.5], ["Si", "4g", 0.3729, 0.8729, 0]], "relaxed_in": "r²SCAN", "starting_structure": "a calculated one from the Materials Project"}, "values": {"sites": {"Nb1": {"Vzz_1e21_V_per_m2": -1.66, "asymmetry": 0.0, "Vzz_axis": "along c", "isotope": "93Nb", "quadrupole_coupling_size_MHz": 12.9, "highest_NQR_line_MHz": 2.15}, "Nb2": {"Vzz_1e21_V_per_m2": -2.38, "asymmetry": 0.3, "Vzz_axis": "at right angles to c", "isotope": "93Nb", "quadrupole_coupling_size_MHz": 18.4, "highest_NQR_line_MHz": 3.04}, "Si": {"Vzz_1e21_V_per_m2": -1.6, "asymmetry": 0.99}}}, "ground_state": {"method": "r²SCAN", "program": "dft", "energy_above_hull_meV_per_atom": 16, "magnetic_order": "none"}, "notes_on_the_results": {"notes": ["By Löwdin's projections, Nb1's d orbitals hold 4.30 electrons, and dxy + dx²−y² − (dxz + dyz)/2 − dz² is +0.01, with z along the axis of Vzz; Nb2's d orbitals hold 4.48 electrons, and dxy + dx²−y² − (dxz + dyz)/2 − dz² is +0.02, with z along the axis of Vzz. These counts move charge from anions to cations, so they compare only between sites with like neighbours, and to about 0.03 electron. A positive imbalance makes Vzz more positive, but uneven p orbitals, which aren't counted, often outweigh it.", "At Si, a coarser mesh of k-points may change the gradient by up to a quarter, or by 0.04 × 10²¹ V/m² where it is small.", "Where the asymmetry is near 1, Vzz's sign and axis say little."]}, "run_times": {"this_property": ["r²SCAN single point with electric field gradients (10 atoms, 2,304 k-points): 6 s on 16 vCPUs (AMD EPYC).", "r²SCAN single point with electric field gradients (10 atoms, 1,152 k-points): 14 s on 4 vCPUs (AMD EPYC).", "r²SCAN single point (10 atoms, 576 k-points): 11 s on 4 vCPUs (AMD EPYC).", "Together these used 3.3 vCPU-minutes."]}}